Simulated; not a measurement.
{"step": "Mo(N(CH3)2)(NH3)* → Mo(N(CH3)2)* + NH3*", "face": "β-Mo₂N(001)", "about": "Part of a network of reactions for the thermal atomic layer deposition of Mo2N on itself. The slab was cut from the crystal at rev-vdW-DF2's lattice (a = 4.244, c = 7.987 Å), and is 10.3 Å thick, with its lowest 67% of atoms held and Mo and N outermost. In rev-vdW-DF2 it had the lowest surface energy of 12 endings with the film's own formula, of 8 low-index faces that aren't polar, each in its smallest cell. In rev-vdW-DF2's tests of this slab with Cl, CO and an adatom, a finer k-mesh than the energies' moved an energy of adsorption by up to 0.03 eV (1.3%), a wider cell (where the site was the same) by 0.01 eV (0.4%), and more held layers by 0.01 eV (0.6%), where the percentages are of those energies' mean size. In rev-vdW-DF2 3.5% of the bulk crystal's phonon modes are imaginary, down to 125i cm⁻¹, so it may distort, though this slab didn't. By that functional's static energies this ending would take up more N wherever the film is stable, so a lone fragment here binds to a face that would probably be partly covered. Vibrations are taken on a rigid slab, so by the reduced mass the stretch of a bond to one of its N, other than H's, can be a quarter or more too low. The film is taken to be this form of the crystal, though it may grow in another, or be amorphous.", "method": "Plane-wave PAW DFT in our DFT code. rev-vdW-DF2 made the structures and vibrations, from starts that learned potentials proposed, and r²SCAN+rVV10, optB88-vdW and RPBE are single points on those structures. optB88-vdW is close kin to rev-vdW-DF2, so their agreement shows little, and RPBE has no dispersion, so it binds large fragments too weakly. A star marks what is adsorbed. Each fragment is alone in its cell on a clean face, where a film that grows is crowded and rough. Energies are electronic, with no zero-point energy unless they say so. The slab is Mo72N36, with its lowest 72 atoms held, in a cell of 1.08 nm² by 27.5 Å, with a dipole correction. Its k-mesh is 2×2 shifted for structures and 3×3 shifted for energies, which are extrapolated from a Gaussian smearing of 0.2 eV. Each energy had a search for lower electronic states. rev-vdW-DF2's also tested for a magnet, and the other methods have spin only where it found one. Wavenumbers are with the slab held still, so by the reduced mass the stretch of a bond to one of its atoms is too low, by up to about half where that atom is much the lighter. Reactants and products are each at their lowest found, and apart, from runs that aren't among those timed here. Atoms count as bonded within 1.22 times the sum of their covalent radii plus 0.1 Å, and hollows of different stacking aren't told apart.", "search": "The learned potential PET-MAD began 18 scans and 40 guesses with the bonds half made, and refined the lowest, which it also tried at 24 other places. Another learned potential climbed from 32 copies of the lowest tops. DFT tried 3 of the lowest paths, and a lower one may exist. Moves between sites and conformers are taken to be faster than the step. One calculator jumped between all these structures, which is the likely cause of any warning on its trajectory's energy.", "known_errors": ["Against 15 barriers of small molecules on Ru, Rh, Ir and NiAl, derived from measurements (three are those of functionals that match molecular beams, one of them RPBE), the mean absolute error was 0.41 eV (46% of the mean size) in rev-vdW-DF2, 0.50 (55%) in r²SCAN+rVV10, 0.35 (39%) in optB88-vdW and 0.16 (18%) in RPBE. On average rev-vdW-DF2 put the 7 from the gas 0.56 eV (77%) too low, the 5 splittings on the surface 0.29 eV (31%) too low and the 3 recombinations 0.28 eV (22%) too high. In rev-vdW-DF2, 29 differences between them of over 0.2 eV (0.87 on average) were 58% off, and 86% had the right sign. So rev-vdW-DF2 missed our pass mark (0.2 eV and 25%, with differences under 50% off and 85% right in sign). RPBE met it. Trends between faces are barely tested. No measured case had a halogen, a precursor or a large ligand, or was on Mo or a silicide.", "In all 26 whole reactions that were checked against tabulated enthalpies (of metal halides, carbonyls and RuO₄), all four methods put the way from the gaseous precursor to the film too far uphill, by a mean 1.6 to 1.9 eV a molecule (47% to 57% of the mean size). Their spread doesn't show this error, and how it's shared among the steps is unknown.", "A random 162 steps were searched again on PET-MAD alone, about three times as hard and from another seed. In rev-vdW-DF2 its top was over 0.1 eV lower (about 14% of a typical barrier) in 24, and that much higher in 11. Only 10 of the lower ones were converged saddles that lead to the products, and those were at most 0.5 eV lower.", "As a test of the program alone, VASP made r²SCAN+rVV10 single points on the same structures for 1099 steps of smaller fragments without spin. Its barriers differed from our DFT code's by a mean 0.004 eV (0.6% of their mean size), and by at most 0.03."], "outcome": "The top is a saddle that was converged on DFT's forces, with a negative curvature along its mode. DFT relaxations from its two sides gave the structures before and after it. Those could stop at 0.05 eV/Å, so either may be a shelf and no true minimum.", "top_above_the_reactants_eV": {"rev-vdW-DF2": 0.68, "r²SCAN+rVV10": 0.7, "optB88-vdW": 0.69, "RPBE": 0.84, "range": "0.16 eV, 22% of their mean size (0.02 eV without RPBE)"}, "reaction_energy_eV": {"rev-vdW-DF2": 0.07, "r²SCAN+rVV10": 0.1, "optB88-vdW": 0.07, "RPBE": 0.14, "range": "0.07 eV, of values near zero (0.03 eV without RPBE)", "signs": "agree"}, "rates": {"about": "By transition-state theory, at kT/h over the highest in free energy of the top and the two sides, with no tunnelling, diffusion or count of equivalent paths. Where two fragments meet, a constant is per site, and is to be multiplied by both coverages. The adsorbate's atoms vibrate harmonically on a rigid slab, with imaginary modes and those under 50 cm⁻¹ raised to that, which understates the entropy of what is loosely bound.", "°C": [200, 300, 400], "forward": {"rev-vdW-DF2_zero_point_change_to_the_top_eV": -0.04, "rev-vdW-DF2_prefactor_over_the_top_at_300_°C_per_s": "4.8e+12", "log10_rate_constant_per_s": {"rev-vdW-DF2": [5.8, 7.0, 7.9], "r²SCAN+rVV10": [5.6, 6.9, 7.7], "optB88-vdW": [5.7, 7.0, 7.8], "RPBE": [4.1, 5.7, 6.7], "range": [1.7, 1.3, 1.2], "range_without_RPBE": [0.2, 0.1, 0.2]}}, "backward": {"rev-vdW-DF2_zero_point_change_to_the_top_eV": -0.05, "rev-vdW-DF2_prefactor_over_the_top_at_300_°C_per_s": "1.8e+12", "log10_rate_constant_per_s": {"rev-vdW-DF2": [6.2, 7.3, 8.1], "r²SCAN+rVV10": [6.4, 7.4, 8.1], "optB88-vdW": [6.1, 7.2, 8.0], "RPBE": [5.3, 6.5, 7.4], "range": [1.1, 0.9, 0.7], "range_without_RPBE": [0.3, 0.2, 0.1]}}}, "in_rev-vdW-DF2": {"apart": {"Mo(N(CH3)2)(NH3)*": "Mo to 4 Mo; N to 1 Mo", "Mo(N(CH3)2)*": "Mo to 4 Mo; N to 1 Mo", "NH3*": "N to 1 Mo"}, "along_the_path": {"before": {"eV_against_the_top_on_the_structures_mesh": -0.67, "parting_Mo1–N11_Å": 2.25, "bonded": "Mo to 4 Mo; N to 1 Mo"}, "top": {"eV_against_the_top_on_the_structures_mesh": 0.0, "parting_Mo1–N11_Å": 2.96, "bonded": "Mo to 4 Mo; N to 1 Mo (×2)"}, "after": {"eV_against_the_top_on_the_structures_mesh": -0.16, "parting_Mo1–N11_Å": 3.16, "bonded": "Mo to 5 Mo; N to 1 Mo (×2)"}}, "at_the_top": {"bonds_to_the_slab_Å": {"Mo1–Mo(s)": [2.27, 2.62, 2.79, 2.98], "N6–Mo(s)": [2.21], "N11–Mo(s)": [2.32]}, "own_bonds_Å": {"Mo1–N6": 2.12, "C2–N6": 1.47, "N6–C7": 1.47}, "bader_charge_e": -0.23, "bader_charges_e": {"Mo1": 0.32, "C2": 0.29, "N6": -1.1, "C7": 0.31, "N11": -1.1}, "work_function_eV": {"clean": 4.15, "with_it": 3.26}, "d_band_centre_of_the_bonded_atoms_when_clean_eV": -0.3, "largest_move_of_a_slab_atom_Å": 0.23, "wavenumbers_cm-1": "47i 85 94 101 113 140 155 161 199 226 251 267 289 303 406 493 502 582 897 1014 1059 1105 1108 1142 1194 1369 1391 1413 1422 1432 1435 1550 1553 2822 2834 2902 2904 2999 3010 3112 3303 3385", "structure_Å": "Mo1 0.00 0.00 1.43; C2 2.47 -1.38 2.66; H3 2.95 -0.50 2.21; H4 3.15 -2.25 2.56; H5 2.34 -1.18 3.75; N6 1.18 -1.66 2.03; C7 0.51 -2.74 2.77; H8 1.08 -3.69 2.67; H9 0.46 -2.48 3.85; H10 -0.50 -2.91 2.40; N11 -2.31 1.75 2.01; H12 -2.68 0.98 2.58; H13 -3.07 2.44 1.88; H14 -1.56 2.21 2.53; Mo(s) 1.12 1.20 -0.13; Mo(s) -1.79 -1.67 -0.27; Mo(s) 1.11 -1.74 -0.19; Mo(s) -1.89 1.23 -0.21"}}, "doubts": ["Some of these results are doubtful; see the notes after them."], "notes_on_the_results": {"doubts": ["NH3* had the program's warning on its electronic state: density in vacuum."]}, "run_times": ["a search for a fragment's poses with the learned potential PET-MAD (122 atoms): 1,166 s on 16 vCPUs (AMD EPYC).", "a search for a step's saddles with the learned potential PET-MAD (122 atoms): 1,737 s on 16 vCPUs (AMD EPYC).", "rev-vdW-DF2 search for a saddle and its ends in our DFT code, with the learned potential PET-MAD choosing the steps, 2 runs (122 atoms): 2,589 to 4,066 s each on 16 vCPUs (Intel Xeon).", "rev-vdW-DF2 relaxation of a slab in our DFT code (108 atoms): 56 s on 16 vCPUs (AMD EPYC).", "rev-vdW-DF2 single point on a slab in our DFT code, with a search for lower electronic states, 3 runs (108 to 122 atoms): 31 to 1,487 s each on 16 vCPUs (AMD EPYC, Intel Xeon).", "r²SCAN+rVV10 single point on a slab in our DFT code, with a search for lower electronic states, 2 runs (108 to 122 atoms): 227 to 503 s each on 16 vCPUs (AMD EPYC).", "optB88-vdW single point on a slab in our DFT code, with a search for lower electronic states, 2 runs (108 to 122 atoms): 75 to 95 s each on 16 vCPUs (AMD EPYC, Intel Xeon).", "RPBE single point on a slab in our DFT code, with a search for lower electronic states, 2 runs (108 to 122 atoms): 81 to 122 s each on 16 vCPUs (AMD EPYC, Intel Xeon).", "searches for saddles and their ends with a learned potential, and not DFT (122 atoms): 28 s on one shared H100.", "rev-vdW-DF2 force constants of an adsorbate by finite differences in our DFT code, 3 runs (122 atoms): 717 to 1,003 s each on 16 vCPUs (AMD EPYC)."]}